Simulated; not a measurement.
{"formula": "Na2Ta4O11", "space_group": "R-3c", "property": "point defect", "of": {"defect": "C on O's site", "site": ["O", "18e", 0.752, 0, 0.25]}, "method": {"name": "HSE06 supercell at one k-point, with the atoms held where r²SCAN left them after a search in PBEsol, and corrected for its size", "program": "VASP 6.6.1, with our DFT code for the band gap and the permittivities, and pydefect 0.10.1 for the correction"}, "notes": ["In such a compound of Ta, HSE06's gap may be too wide as well as too narrow, and the levels' depths err with it.", "The remaining notes are on the crystal's structure and ground state.", "In a wide-gap oxide of Ti, V, Nb, Ta, Mo or W, the gap in r²SCAN is typically 0 to 15% below the measured edge of absorption, by our tests.", "With spin–orbit coupling a gap in r²SCAN is usually too narrow, so it needn't be nearer the real one than the gap without."], "caution": "Some of these results are doubtful; see the notes after them.", "structure": {"cell": {"a": 6.212, "c": 36.685}, "sites": [["Na", "12c", 0, 0, 0.1655], ["Ta", "6b", 0, 0, 0], ["Ta", "18e", 0.3633, 0, 0.25], ["O", "12c", 0, 0, 0.0939], ["O", "18e", 0.752, 0, 0.25], ["O", "36f", 0.0319, 0.2775, 0.5307]], "relaxed_in": "r²SCAN", "starting_structure": "a measured one from the Crystallography Open Database"}, "values": {"host_band_gap_eV": 5.01, "stable_charges": null, "transition_levels": [{"charges": "+4/+2", "above_valence_band_eV": 2.75, "below_conduction_band_eV": 2.26}, {"charges": "+2/+1", "above_valence_band_eV": 2.99, "below_conduction_band_eV": 2.02}, {"charges": "+1/-2", "above_valence_band_eV": null, "below_conduction_band_eV": null}]}, "ground_state": {"method": "r²SCAN", "program": "our DFT code", "energy_above_hull_meV_per_atom": 0, "magnetic_order": "none"}, "notes_on_the_results": {"notes": ["Charges from +4 to −2 were calculated, in a supercell of 102 atoms whose images lie 10.8 Å apart. There, at one mean-value k-point, away from Γ, VASP relaxed 23 defect structures with PBEsol, and then, with r²SCAN, the best at each charge that the defect held. A relaxation stops, often at its first step in the second functional, once it is predicted to gain under 4 meV more in the first or 8 meV in the second, and that gain is counted. One that runs out of steps may have up to 50 meV left. The size correction (after Kumagai and Oba) uses a static permittivity of 43 to 75 by axis. Of three sites it is on the one that is lowest at a charge of −2, by 0.19 and 0.42 eV in PBEsol. Its other charges were started only there, and on another site its levels may differ.", "VASP then ran HSE06 on seven of the defect's structures and on the perfect cell, with the atoms held. Those are the states that were stable in r²SCAN or might become so, and the hybrid hasn't tested any other charge. The valence-band top is the perfect cell's highest level, moved by r²SCAN's step from its k-point to the true top, and the gap of 5.0 eV is HSE06's by our DFT code. These values leave out spin–orbit coupling, which narrows the ground state's gap by 0.13 eV.", "The study in r²SCAN has these doubts. The closed shell at a charge of 0 came out unstable beside a stable open one, from whose structure it wasn't started. So a lower form or spin of it may have been missed, and its energy and levels aren't settled. That charge may be the lowest in mid-gap, so the energy there isn't settled. The hybrid ran only on its structures, so a level beside a charge of 0 isn't settled here either.", "As the Fermi level rises through the gap, the defect's charge seems to go from +4 to +2, then +1, then −2. (+4/+2) lies 2.75 eV above the valence-band top and 2.26 eV below the conduction-band bottom. It takes more than one electron at once (negative U), and there the charge +3 lies 0.27 eV higher. (+2/+1) lies 2.99 eV above the valence-band top and 2.02 eV below the conduction-band bottom. (+1/−2) isn't settled, and came out 3.47 eV above the valence-band top and 1.55 eV below the conduction-band bottom. It takes more than one electron at once (negative U), and there the charge 0 lies 0.74 eV higher and −1 lies 0.30 eV higher.", "Counting from the valence-band top, the study from r²SCAN's energies, in the same gap, has (+4/+2) at 2.68 eV; (+2/+1) at 2.87 eV; (+1/−2) at 3.38 eV. Not all of that study's levels are settled.", "At a charge of −2, it has 3 Ta at 1.96 to 2.22 Å and 2 O at 2.47 Å, where O had 3 Ta at 2.00 to 2.41 Å and 2 O at 2.41 Å. At a charge of +1, with one unpaired electron and 49% of the atoms' spin on one C, it has 1 O at 1.36 Å and 2 Ta at 2.09 Å, where O had 3 Ta at 2.00 to 2.41 Å and 2 O at 2.41 Å (of which 1 Ta is now 3.23 Å away and 2 O are now 2.87 to 2.90 Å away), and lies 0.8 Å off the site. At a charge of +2, it has 1 O at 1.27 Å and 1 Ta at 2.13 Å, where O had 3 Ta at 2.00 to 2.41 Å and 2 O at 2.41 Å (of which 2 Ta are now 2.22 to 3.22 Å away and 2 O are now 2.88 Å away), and lies 0.7 Å off the site, and one O atom has moved 0.8 Å towards the defect's site. At a charge of +4, it has 4 O at 1.31 to 2.58 Å, where O had 3 Ta at 2.00 to 2.41 Å and 2 O at 2.41 Å (of which 3 Ta are now 2.64 to 2.71 Å away), and lies 1.4 Å off the site.", "At a charge of +4, HSE06 leaves a force of 0.8 eV/Å, net of any in the perfect cell, on an atom, so that state might gain up to some tenths of an eV by relaxing.", "No charge more positive than +4 was calculated, though it may reach one, so a level may be missing. Only the nearest neighbours are listed, so longer bonds may be left out.", "The remaining notes are on the crystal's structure and ground state.", "The ground state's band edges weren't searched for again with spin–orbit coupling, so its gap with that may be too wide."], "on_the_method": {"known_error": "Only two deep acceptors' levels were checked, which were 0.06 and 0.13 eV deeper than measured."}}, "run_times": {"this_property": ["Our DFT code, r²SCAN single point (34 atoms, 32 k-points): 26 s on 4 vCPUs (Intel Xeon).", "Our DFT code, HSE06 single point (34 atoms, 16 k-points): 34 s on 16 vCPUs (AMD EPYC).", "Our DFT code, r²SCAN single point with band energies (34 atoms, 50 k-points, bands at 4 k-points): 13 s on 4 vCPUs (AMD EPYC).", "Our DFT code, r²SCAN DFPT Γ-point phonons, permittivity and Born charges with their ground state (34 atoms, 32 k-points, further k-points of its own for the field's response): 93 s on 16 vCPUs (AMD EPYC).", "pydefect, finite-size charge corrections, 32 runs: 2 to 4 s each on 4 vCPUs, summing to 72 s.", "Its runs, timed or not, include those on the perfect crystal, and the semilocal search for the defect's structures."]}}